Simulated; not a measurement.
{"formula": "La3YbCu2O8", "space_group": "P4mm", "property": "refractive index and optical absorption", "method": {"name": "r²SCAN by independent particles, moved to HSE06's gap, without excitons, local fields, phonons or spin–orbit coupling", "program": "dft", "known_error": "We have no test on compounds of ytterbium, and in our tests on 54 other crystals with direct gaps over 1.2 eV, it missed the refractive index measured below the gap by 3% on average."}, "notes": ["Spin–orbit coupling, which is left out, splits a partly filled f shell, and may change the gap and this spectrum markedly.", "HSE06 can hold up moments and open a false gap in a compound of more than divalent copper that is really a metal.", "The onsets share the error of HSE06's gap. In our tests on 44 magnetic insulators of 3d metals, HSE06 missed the measured gap, mostly an edge of absorption, by 0.7 eV on average, and was usually too wide.", "The remaining notes are on the crystal's structure and ground state.", "r²SCAN binds trivalent Yb too weakly, by about 0.6 eV for each Yb atom beyond its usual error, and divalent YbCl₂ by 0.4, in our tests against measurement. It also puts Yb's filled 4f levels too high, which narrows the gap of a compound of divalent Yb or closes it. r²SCAN binds monovalent Cu in oxides too weakly against divalent Cu and the metal, by about 0.1 eV for each Cu atom in our test against measurement. So it makes Cu₂O unstable against CuO and Cu, though the real one is stable.", "The ground state's band edges weren't searched for again with spin–orbit coupling, so its gap with that may be too wide. The ground state's two gaps alone don't show whether spin–orbit coupling has inverted the bands.", "Beside the open 4f shell of trivalent Ce, Eu or Yb, the gap in r²SCAN usually opens at the 4f levels, and was 4 to 8 times too narrow in our tests on five oxides.", "r²SCAN can choose the wrong magnetic order, or give one to a crystal that really has none."], "caution": "Some of these results are doubtful; see the notes after them.", "structure": {"cell": {"a": 3.94, "c": 12.349}, "sites": [["La", "1a", 0, 0, 0], ["La", "1a", 0, 0, 0.3049], ["La", "1b", 0.5, 0.5, 0.5154], ["Yb", "1b", 0.5, 0.5, 0.8055], ["Cu", "1a", 0, 0, 0.6724], ["Cu", "1b", 0.5, 0.5, 0.1528], ["O", "2c", 0.5, 0, 0.1528], ["O", "2c", 0.5, 0, 0.4103], ["O", "2c", 0.5, 0, 0.6692], ["O", "2c", 0.5, 0, 0.8949]], "relaxed_in": "r²SCAN", "starting_structure": "a guess, made by putting other elements into another crystal's structure, and relaxing or resizing it with learned potentials"}, "values": {"refractive_index_at_long_wavelengths": 2.27, "electronic_permittivity": 5.17, "refractive_index_at_589_nm": 2.45, "refractive_index_at_589_nm_by_polarisation": {"across c": 2.63, "along c": 2.04}, "birefringence_at_long_wavelengths": 0.404, "birefringence_at_589_nm": 0.587, "abbe_number": null, "onset_of_direct_absorption_at_1_per_μm_eV": 3.04, "onset_above_band_gap_eV": 0.84, "onset_of_direct_absorption_at_10_per_μm_eV": 3.22, "direct_absorption_at_589_nm_per_μm": 0, "efficiency_of_an_ideal_solar_cell_0.5_μm_thick_by_direct_absorption_percent": 4.7}, "ground_state": {"method": "r²SCAN", "program": "dft", "energy_above_hull_meV_per_atom": 27, "magnetic_order": "antiferromagnetic"}, "notes_on_the_results": {"notes": ["The shift to HSE06's gap, of 2.07 eV, is probably set by d or f levels. It would then be false for the other transitions, and this spectrum far from the real one.", "Every transition is moved up by 2.07 eV, which makes the least direct gap 2.59 eV, as in HSE06. The band gap in HSE06 is 2.20 eV, and without phonons nothing is absorbed between the two.", "The transition across r²SCAN's least direct gap is forbidden or nearly so: its Kane energy 2|p|²/m is under 0.01 eV. No transition at that point up to 3.0 eV higher has a mean Kane energy of 1 eV.", "Direct absorption that is under 1 per μm, but can still matter in a thick piece, begins at the least direct gap of 2.59 eV.", "Some polarisation reaches 1 per μm at 3.03 eV, and at 3.14 eV all of them do, a spread of 0.12 eV. By axis, it is first reached at 3.03 eV across c and 3.14 eV along c.", "Up to 10 eV, the mean ε₂, smoothed by 0.1 eV, has peaks of 11 at 3.4 eV and 4.8 at 8.8 eV.", "The mean index rises by 0.2041 from 656 to 486 nm, for an Abbe number of 7.1, which doesn't count, since the crystal absorbs at or near those wavelengths.", "Sunlight (AM1.5G) offers 10.7 mA/cm² above the band gap of 2.20 eV, of which a film 500 nm thick on a mirror, with no reflection at its front, absorbs 2.7 by direct transitions. With only the radiative loss of a perfect absorber with that gap, a film's efficiency would be 4.7%. With so indirect a gap a real film also absorbs with a phonon's help, as silicon does, and could be far more efficient. That is as uncertain as the absorption near the edge.", "The shift exceeds the gap that it corrects, so the strength of the absorption near the edge is uncertain. Where that absorption is strong, the index is uncertain too, even at long wavelengths. In a magnet one shift for all transitions is crude, and those within an ion's own shell, which colour many such crystals, are missing. r²SCAN misplaces the f levels of La and Yb, so the transitions from or to them are unreliable.", "The order of its spins splits polarisations that the given structure makes alike, so the spread of the onsets is unsure, and the birefringence may owe something to that order."]}, "run_times": {"this_property": ["HSE06 single point with band energies (28 atoms, 16 k-points, bands at 4 k-points, spin-polarised): 17 min on 16 vCPUs (Intel Xeon).", "r²SCAN single point with independent-particle optics (28 atoms, 100 k-points, 165 empty bands, k·p interpolation between the k-points, spin-polarised): 38 min on 32 vCPUs (Intel Xeon).", "r²SCAN single point with independent-particle optics (28 atoms, 100 k-points, 1 k-point for the optics, 118 empty bands, spin-polarised): 6.5 min on 16 vCPUs (Intel Xeon).", "Together these used 27 vCPU-hours."]}}